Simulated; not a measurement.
{"formula": "SrLa5Te6", "space_group": "C2/m", "property": "relaxed structure and formation energy", "method": {"name": "r²SCAN+rVV10", "program": "dft"}, "notes": ["A learned potential took the relaxation's first steps, and DFT finished it. No distortion of lower symmetry was looked for, except any that an order of spins or orbitals brings, so the crystal may be unstable against one.", "The values with spin–orbit coupling rest on a further run, with no atom moved. All the others leave it out.", "The hull is built from a list of measured and predicted phases of these elements, in the same method. Most of those were relaxed by a learned potential and then loosely by DFT, which in a few left the potential's cell as it was.", "The states at the Fermi level are averaged over about 0.1 eV.", "A label such as La1 counts that element's sites, in the structure's order.", "The formation energy is relative to fcc Sr (ferromagnetic in r²SCAN+rVV10, unlike the real metal; the moments lower that metal by about 8 meV per Sr atom), double hcp La and trigonal Te.", "Our list of phases has no other structure of this formula, so none was compared."], "structure": {"cell": {"a": 7.948, "b": 13.724, "c": 7.951, "beta": 109.33}, "sites": [["Sr", "2a", 0, 0, 0], ["La", "2d", 0, 0.5, 0.5], ["La", "4g", 0, 0.3336, 0], ["La", "4h", 0, 0.1649, 0.5], ["Te", "4i", 0.2507, 0, 0.7513], ["Te", "8j", 0.2494, 0.3332, 0.7488]], "relaxed_in": "r²SCAN+rVV10", "before_relaxation": {"source": "a calculated one from the Alexandria database", "space_group": "C2/m", "cell": {"a": 7.958, "b": 13.808, "c": 7.979, "beta": 109.46}, "sites": [["Sr", "2a", 0, 0, 0], ["La", "2d", 0, 0.5, 0.5], ["La", "4g", 0, 0.3331, 0], ["La", "4h", 0, 0.1651, 0.5], ["Te", "4i", 0.2514, 0, 0.7509], ["Te", "8j", 0.2488, 0.3328, 0.7483]]}}, "values": {"formation_energy_eV_per_atom": -1.857, "energy_above_hull_meV_per_atom": 19, "cohesive_energy_eV_per_atom": 5.03, "band_gap_eV": 0.0, "states_at_fermi_level_per_eV_per_atom": 0.58, "unenhanced_sommerfeld_coefficient_mJ_per_K2_per_mol_of_atoms": 1.37, "density_g_per_cm3": 6.28, "volume_Å3_per_atom": 34.1, "magnetic_order": "none", "formation_energy_with_spin_orbit_eV_per_atom": -1.85, "band_gap_with_spin_orbit_eV": 0.0, "states_at_fermi_level_with_spin_orbit_per_eV_per_atom": 0.58, "dimensions_of_bonding": 3, "is_polar": false, "nearest_neighbours_Å": {"La–Te": 3.23, "Sr–Te": 3.24}, "neighbours": {"Sr": "6 Te (2 at 3.24 and 4 at 3.25 Å) [SrTe₆ octahedron]", "La1": "6 Te (4 at 3.24 and 2 at 3.25 Å) [LaTe₆ octahedron]", "La2": "6 Te (2 at 3.23 and 4 at 3.25 Å) [LaTe₆ octahedron]", "La3": "6 Te (2 at 3.23, 2 at 3.24 and 2 at 3.25 Å) [LaTe₆ octahedron]", "Te1": "5 La (4 at 3.23 and 1 at 3.25 Å) and 1 Sr at 3.24 Å", "Te2": "5 La (2 at 3.24 and 3 at 3.25 Å) and 1 Sr at 3.25 Å"}, "lowest_mixture_of_other_formulas": [{"formula": "LaTe", "space_group": "Fm-3m", "share_of_atoms": 0.833, "formation_energy_eV_per_atom": -1.842, "structure_is_from": "the Materials Project"}, {"formula": "SrTe", "space_group": "Fm-3m", "share_of_atoms": 0.167, "formation_energy_eV_per_atom": -2.04, "structure_is_from": "the Materials Project"}], "energy_above_that_mixture_meV_per_atom": 19}, "notes_on_the_results": {"notes": ["Through its 6 Te, Sr shares edges with 12 La, and corners with 6 La. Through their 6 Te, La1 and La3 each share edges with 2 Sr and 10 La, and corners with 2 Sr and 4 La (La–Te–La 179 to 180°). Through its 6 Te, La2 shares edges with 3 Sr and 9 La, and corners with 6 La (La–Te–La 179 to 180°).", "The relaxed crystal is itself among the listed phases, one from Alexandria.", "No lower state came from starting with parallel or opposed spins."], "on_the_method": {"known_error": "On compounds with a large volume per atom in our tests, it missed measured formation enthalpies by 0.06 eV per atom and volumes by 1.7% on average. Its competing phases and elements may have used any of our builds. Put on one zero, their energies agreed within 0.13 meV per atom in nine of ten, but about one magnetic run in fifty ended in another state."}}, "run_times": {"relaxation_and_ground_state": ["The learned potential PET-MAD, first guess at the structure, which DFT may not use (12 atoms): 11 s on 4 vCPUs (AMD EPYC).", "r²SCAN+rVV10 single point (12 atoms, 3×3×3 k-mesh, spin-polarised): 26 s on 4 vCPUs (AMD EPYC).", "r²SCAN+rVV10 single point, 10 runs (12 atoms): from 9 s (84 k-points, light settings) to 25 s (84 k-points, spin-polarised, light settings) on 16 vCPUs (AMD EPYC), summing to 2.7 min.", "r²SCAN+rVV10 relaxation (12 atoms, 96 k-points, 4 steps): 13 s on 16 vCPUs (AMD EPYC).", "r²SCAN+rVV10 single point with band energies (12 atoms, 5×5×5 k-mesh, bands at 193 k-points): 30 s on 16 vCPUs (AMD EPYC).", "r²SCAN+rVV10 single point with density of states (12 atoms, 60 k-points, 480-point k-mesh for the density of states): 26 s on 16 vCPUs (AMD EPYC).", "r²SCAN+rVV10+SOC single point with density of states (12 atoms, 60 k-points, 480-point k-mesh for the density of states): 89 s on 16 vCPUs (AMD EPYC).", "Together these used 88 vCPU-minutes."]}}